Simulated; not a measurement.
{"formula": "Na2LaCeSe4", "space_group": "P2/m", "property": "orbital make-up of the electronic states", "method": {"name": "r²SCAN+rVV10, with Löwdin's projections of the states", "program": "our DFT code", "known_error": "In our tests on 61 crystals, our DFT code and VASP agreed within 0.05 eV on a centre and 1 point on a share nine times in ten, but another choice of orbitals often changes a share by 10 to 60% of itself, and typically moves a centre by 0.1 eV, or by 0.3 for an early metal's d and 0.7 for a metal's p."}, "notes": ["Our DFT code projects the states on free atoms' orbitals, made orthogonal by Löwdin's method, and our own script averages over energy, so counts and shares are approximate.", "A shell's centre is the mean energy of the middle 80% of its filled states, over all its element's atoms, and its marks are the means around their 10% and 90% points. Its count includes its share of the bonds, so a formally empty shell has one too.", "The shares of the highest filled and the lowest empty state are means over any states that are degenerate with them. Those within 0.3 eV can differ, since a flatter band nearby can outweigh that state.", "The rest of the states lies in shells that aren't named, such as most elements' outer s, or in no orbital, as between the atoms. Most metals' empty p shells aren't projected on, so their neighbours' counts and shares take in part of that weight.", "The d shells of La and Ce are wide enough to take in part of the neighbours' states, so their weight in the filled states can be too high.", "The f shell of La is empty in the free atom, so its count is mixed in from other states, and its weight in the filled states depends much on the projection.", "These states are calculated without spin–orbit coupling, which would split Ce 4f and Se 4p.", "The remaining notes are on the crystal's structure and ground state.", "r²SCAN leaves the 4f electron of trivalent Ce at the Fermi level, which can make an insulator a metal. A partly filled 4f shell has several states in r²SCAN, and a calculation can end in one that is up to 0.1 eV per atom above the lowest.", "r²SCAN+rVV10 can choose the wrong magnetic order, or give one to a crystal that really has none."], "caution": "The crystal's structure or ground state is in some doubt; see the notes after the results.", "values": {"filled_shells": {"La 5d": {"electrons_per_atom": 1.8, "centre_eV": null, "lower_mark_eV": null, "upper_mark_eV": -2.3}, "La 4f": {"electrons_per_atom": 0.2, "centre_eV": -2.13, "lower_mark_eV": -3.1, "upper_mark_eV": -1.7}, "Ce 5d": {"electrons_per_atom": 1.7, "centre_eV": null, "lower_mark_eV": null, "upper_mark_eV": -2.3}, "Ce 4f": {"electrons_per_atom": 1.2, "centre_eV": -0.22, "lower_mark_eV": -2.1, "upper_mark_eV": 0.0}, "Se 4p": {"electrons_per_atom": 4.8, "centre_eV": -2.68, "lower_mark_eV": -3.7, "upper_mark_eV": -1.8}}, "shares_within_0.3_eV_of_the_valence_band_top_percent": {"Ce 4f": 99}, "shares_within_0.3_eV_of_the_conduction_band_bottom_percent": {"Ce 4f": 82, "La 5d": 7, "Ce 5d": 5, "Se 4p": 3, "La 4f": 1, "the rest": 2}, "shares_of_the_highest_filled_state_percent": {"Ce 4f": 100}, "shares_of_the_lowest_empty_state_percent": {"Ce 5d": 45, "La 5d": 37, "Se 4p": 8, "the rest": 9}}, "structure": {"cell": {"a": 7.285, "b": 4.327, "c": 7.494, "beta": 110.07}, "sites": [["Na", "1a", 0, 0, 0], ["Na", "1f", 0, 0.5, 0.5], ["La", "1e", 0.5, 0.5, 0], ["Ce", "1g", 0.5, 0, 0.5], ["Se", "2m", 0.2583, 0, 0.7503], ["Se", "2n", 0.2594, 0.5, 0.2554]], "relaxed_in": "r²SCAN+rVV10", "starting_structure": "a calculated one from the Alexandria database"}, "ground_state": {"method": "r²SCAN+rVV10", "program": "our DFT code", "energy_above_hull_meV_per_atom": 0, "magnetic_order": "antiferromagnetic", "kind_of_order_is_decided_in_this_method": false}, "notes_on_the_results": {"notes": ["Part of La 5d lies far down, among the s bands, which pull its lower mark down to −11.2 eV, and can pull its centre too, which comes out at −3.71 eV, so neither is given as a value.", "Part of Ce 5d lies far down, among the s bands, which pull its lower mark down to −11.3 eV, and can pull its centre too, which comes out at −3.72 eV, so neither is given as a value.", "Energies are from the valence-band top, and states are counted down to −12 eV, or −17 for La 5d, Ce 5d and Se 4p. A shell may have gaps between its marks, so its centre is a mean and needn't be a level. Weight in a distant band can pull a mark far out, and the centre too.", "The remaining notes are on the crystal's structure and ground state.", "The magnetic order is undecided, since the lowest states are too close to rank with confidence.", "The gap depends on the order: in r²SCAN+rVV10 and on the same k-points, another state, with a net moment of 1.0 μB per formula unit, has a gap that is 0.07 eV narrower.", "Beside the open 4f shell of trivalent Ce, the gap in r²SCAN+rVV10 usually opens at the 4f levels, and one of this size was typically a third of HSE06's in our tests."]}, "run_times": {"this_property": ["Our DFT code, r²SCAN+rVV10 single point with density of states (16 atoms, 48 k-points, 448-point k-mesh for the density of states, spin-polarised): 2.7 min on 16 vCPUs (Intel Xeon)."]}}